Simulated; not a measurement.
{"material": "amorphous SiO₂/largely crystalline HfO₂ with an oxide layer of 50% Ho and 50% W", "family": "dipole layers between amorphous silica and largely crystalline hafnia", "design": {"dopant": "W", "codopant": "Ho", "share": 50}, "added_cations_1e14_per_cm2": {"Ho": 3.63, "W": 3.63}, "method": "Learned potentials made this structure. NEP89 quenched the two films, and PET-MAD relaxed them, and then, with every mass set to 25 u, melted the middle of the stack at 5000 K, held it at 3200 K for 4.5 ps, cooled it to 1400 K in 9 ps and then to 100 K, and relaxed it. r²SCAN in our DFT code at 500 eV (PAW, Γ point, dipole correction) then relaxed it for up to 12 steps, towards 0.12 eV/Å. Atoms tagged 0 stayed where the potentials put them, and those tagged 2 moved as one body. The undoped stacks' and crystalline oxides' values were calculated beforehand in our DFT code, with the same PAW files. A threshold shift is the vacuum step of a blank, which is the same stack with a layer of HfO₂, less this stack's. The learned potential is poor for open 4f shells, so it melted Y in place of Ho, and only the DFT relaxation tells the two apart. There Ho is trivalent, with its 4f electrons held in the core, so their levels are left out of the gap.", "check_against_measurements": "This method missed its check: for six elements, differences between mean shifts were 0.32 V off, where 0.25 was allowed and predicting no change gives 0.44. That supports a large change's direction, and not its size. The other quantities are unchecked. No measured shift was compared for Ho. No measured shift was compared for W.", "limits": "There is no silicon channel, gate metal or fixed charge, and the layer was put at the interface by hand. The potentials have no explicit long-range electrostatics. PET-MAD's energies favour large dipoles more than r²SCAN's do, so it probably exaggerates differences between layers. The slab's free faces can set its gap. The melt's height is fixed by an assumed volume for each oxide, which the added thickness mostly repeats.", "note": "This is one small glass. Its step scatters from glass to glass by 0.6 to 1.2 V, depending on the layer, so only the mean of many is a prediction. A state's shares are as our DFT code divides it among the atoms, and another division would give other shares.", "caution": "Some of these results are doubtful; see the notes after them.", "zero_of_the_shifts": "The blank only adds HfO₂ to HfO₂, which should shift nothing, yet its vacuum step lies 0.26 ± 0.05 V from that of the stack with no layer, for an unknown cause. So the zero of these shifts is unsure by about that much, and those from the blank were mostly more negative than the measured ones. This layer's mean shift is negative from the blank and positive from the stack with no layer, so the calculation doesn't show which way it moves a threshold.", "threshold_shift_of_all_cells_V": {"mean": -0.226, "standard_error": 0.082, "cells": 126, "mean_from_the_stack_with_no_layer": 0.037}, "r2SCAN": {"vacuum_step_hafnia_less_silica_eV": -1.579, "slab_gap_eV": 2.756, "highest_filled_state_shares": {"O": 0.95, "Si": 0.0, "Hf": 0.04, "W": 0.0, "Ho": 0.01}, "lowest_empty_state_shares": {"O": 0.37, "Si": 0.01, "Hf": 0.04, "W": 0.57, "Ho": 0.02}, "threshold_shift_V": -0.048, "largest_force_left_eV_per_angstrom": 0.118, "dopants": {"Ho": {"effective_coordination_number": 5.24, "oxygen_bond_angstrom": 2.238, "share_of_its_oxygens_on_Si": 0.29, "share_of_its_oxygens_on_Hf": 0.46}, "W": {"effective_coordination_number": 4.56, "oxygen_bond_angstrom": 1.84, "share_of_its_oxygens_on_Si": 0.26, "share_of_its_oxygens_on_Hf": 0.37}}, "Si_O_Si_bridges": 43, "oxygens_on_one_Si": 10, "O_O_bonds": 0}, "structure_from_the_learned_potentials": {"cell_angstrom": [10.5, 10.5, 30.0], "elements": "O O O Si O Si Si Si O O O O O O Si O Si Si O O O O O O Si O Si O O Si Si Si O Si O O O Si Si O O O O O O O O Si O O O Si O Si O O O O O O Si O Si O Si O Si O Si O Si O O O O O O O Hf O O O O O O Hf Hf Hf O Hf O Hf O O Hf O O O O O O O O O O Hf O O Hf O O O O Hf O Hf Hf O O O O Hf O Hf O O Hf O O O Hf Hf O O Hf Hf Hf Hf O Hf Hf O O Hf O O O O O W Ho O O Ho O W Ho O O W O O O W O Ho O O O O", "tags": "10100011111111100111100011000101010111110011101110101110000000100111000011211211212212221111122212121121122211221111222221211221111121222221222111111111111111111111111111", "positions_angstrom": [[5.347, 7.694, 11.409], [4.009, 0.845, 5.797], [10.23, 2.97, 14.773], [4.506, 9.771, 5.912], [3.148, 3.468, 6.265], [2.521, 4.906, 6.861], [2.767, 5.005, 9.748], [8.964, 2.994, 9.292], [2.694, 9.036, 11.556], [9.438, 5.158, 11.551], [7.648, 3.282, 10.146], [3.249, 6.364, 10.552], [1.167, 4.99, 10.084], [9.392, 7.469, 12.816], [6.259, 3.659, 10.848], [4.399, 2.02, 8.157], [7.486, 9.611, 6.104], [4.003, 2.145, 9.769], [4.861, 10.18, 12.29], [3.233, 0.904, 10.521], [7.228, 9.386, 12.292], [7.993, 0.663, 5.962], [10.472, 0.589, 6.347], [8.596, 8.468, 5.689], [5.894, 9.246, 11.467], [7.589, 6.717, 10.786], [9.773, 7.464, 6.245], [3.448, 8.718, 5.201], [9.188, 4.302, 8.375], [3.342, 0.007, 11.887], [3.411, 1.947, 6.86], [8.47, 6.324, 12.103], [0.634, 7.739, 5.356], [0.992, 3.748, 14.192], [2.069, 1.305, 7.518], [4.26, 1.554, 15.569], [0.93, 3.943, 12.577], [2.234, 7.586, 10.965], [0.201, 4.244, 11.163], [7.521, 5.812, 13.319], [2.666, 6.396, 6.153], [0.243, 10.16, 8.742], [9.446, 8.736, 10.325], [3.171, 3.49, 10.149], [10.05, 7.166, 15.334], [9.349, 5.873, 6.172], [5.908, 9.765, 9.898], [2.83, 1.562, 14.671], [1.365, 7.889, 9.663], [8.902, 1.745, 8.241], [5.395, 2.349, 10.52], [9.834, 4.478, 6.886], [5.661, 5.091, 10.278], [6.603, 4.558, 13.807], [10.161, 2.89, 10.403], [1.863, 9.152, 7.041], [10.144, 7.732, 7.822], [6.03, 9.548, 5.331], [9.42, 3.087, 6.081], [0.948, 4.583, 7.035], [9.185, 1.55, 6.64], [3.348, 5.159, 8.218], [6.026, 6.692, 10.301], [7.209, 9.273, 7.666], [2.166, 7.961, 5.927], [6.304, 3.718, 12.449], [10.486, 8.598, 9.153], [5.298, 5.03, 14.594], [1.078, 0.036, 7.402], [4.611, 9.432, 7.51], [5.838, 8.989, 8.464], [5.655, 7.423, 8.853], [0.434, 5.497, 19.046], [5.644, 4.389, 21.175], [1.686, 4.256, 24.747], [0.497, 4.122, 21.166], [8.242, 4.337, 20.639], [4.125, 0.747, 24.796], [7.893, 0.602, 18.241], [8.085, 2.314, 19.209], [1.722, 2.509, 22.79], [9.56, 4.183, 17.397], [1.685, 0.756, 24.743], [6.938, 7.75, 24.747], [0.433, 0.281, 21.066], [5.563, 4.25, 23.273], [0.315, 4.253, 23.271], [8.231, 5.999, 24.371], [9.049, 1.254, 16.557], [6.682, 2.782, 20.65], [9.326, 7.135, 17.705], [4.531, 5.17, 19.013], [7.04, 0.938, 14.839], [4.128, 4.249, 24.797], [5.563, 0.748, 23.274], [9.376, 0.752, 24.799], [3.898, 9.173, 16.658], [1.724, 9.501, 22.789], [8.648, 7.611, 20.52], [9.379, 4.251, 24.797], [2.518, 3.145, 14.391], [7.83, 9.069, 15.954], [9.694, 2.504, 22.981], [6.346, 5.847, 19.08], [6.138, 1.401, 17.275], [8.229, 9.499, 24.372], [9.699, 9.504, 22.983], [4.446, 2.499, 22.984], [9.788, 9.2, 20.248], [3.242, 6.645, 19.776], [6.973, 6.001, 22.788], [9.697, 6.001, 22.978], [0.806, 7.836, 21.092], [1.904, 2.565, 20.653], [5.905, 7.713, 21.188], [0.175, 5.758, 16.941], [8.228, 2.501, 24.374], [4.448, 9.498, 22.981], [6.974, 9.495, 22.79], [6.938, 4.253, 24.744], [1.687, 7.75, 24.741], [6.069, 9.527, 20.339], [1.724, 5.998, 22.785], [3.203, 8.062, 18.079], [2.355, 7.444, 14.556], [4.448, 5.999, 22.981], [0.312, 0.754, 23.274], [5.818, 0.916, 21.082], [4.086, 9.186, 19.78], [5.29, 3.052, 18.987], [2.378, 9.716, 20.776], [9.707, 3.784, 19.301], [9.379, 7.749, 24.793], [8.096, 10.312, 20.195], [0.315, 7.75, 23.269], [5.566, 7.748, 23.274], [2.979, 5.998, 24.369], [2.978, 2.5, 24.372], [4.128, 7.748, 24.797], [1.604, 5.894, 20.604], [2.979, 9.497, 24.371], [6.971, 2.499, 22.791], [6.935, 0.75, 24.744], [7.298, 6.187, 20.734], [7.593, 3.534, 14.675], [4.388, 6.487, 17.448], [3.84, 3.972, 17.135], [1.547, 9.359, 18.948], [0.344, 9.432, 16.116], [0.763, 7.586, 13.812], [0.954, 0.611, 17.508], [1.348, 6.907, 12.186], [3.205, 1.373, 18.13], [9.237, 9.669, 12.177], [1.146, 5.12, 15.099], [9.397, 8.551, 16.593], [3.499, 5.683, 15.602], [2.816, 0.771, 13.234], [1.726, 1.063, 15.675], [8.531, 1.913, 14.837], [0.622, 9.278, 13.502], [6.437, 9.684, 18.337], [3.05, 1.009, 20.899], [4.502, 2.292, 17.435], [9.488, 9.716, 18.212], [5.694, 10.049, 16.038], [1.856, 6.808, 17.174], [0.616, 2.305, 19.104], [9.166, 1.101, 13.394], [2.924, 4.176, 20.157]]}, "structure_after_r2SCAN": {"cell_angstrom": [10.5, 10.5, 30.0], "elements": "O O O Si O Si Si Si O O O O O O Si O Si Si O O O O O O Si O Si O O Si Si Si O Si O O O Si Si O O O O O O O O Si O O O Si O Si O O O O O O Si O Si O Si O Si O Si O Si O O O O O O O Hf O O O O O O Hf Hf Hf O Hf O Hf O O Hf O O O O O O O O O O Hf O O Hf O O O O Hf O Hf Hf O O O O Hf O Hf O O Hf O O O Hf Hf O O Hf Hf Hf Hf O Hf Hf O O Hf O O O O O W Ho O O Ho O W Ho O O W O O O W O Ho O O O O", "tags": "10100011111111100111100011000101010111110011101110101110000000100111000011211211212212221111122212121121122211221111222221211221111121222221222111111111111111111111111111", "positions_angstrom": [[5.379, 7.637, 11.412], [4.009, 0.845, 5.797], [10.28, 2.793, 14.58], [4.506, 9.771, 5.912], [3.148, 3.468, 6.265], [2.521, 4.906, 6.861], [2.735, 4.966, 9.724], [8.936, 2.994, 9.268], [2.792, 8.937, 11.395], [9.485, 5.179, 11.59], [7.578, 3.255, 10.042], [3.191, 6.319, 10.531], [1.127, 4.964, 10.004], [9.389, 7.6, 12.662], [6.239, 3.664, 10.8], [4.399, 2.02, 8.157], [7.486, 9.611, 6.104], [3.994, 2.127, 9.745], [4.853, 10.124, 12.272], [3.28, 0.798, 10.348], [7.22, 9.324, 12.334], [7.993, 0.663, 5.962], [10.472, 0.589, 6.347], [8.596, 8.468, 5.689], [5.911, 9.192, 11.47], [7.601, 6.644, 10.735], [9.773, 7.464, 6.245], [3.448, 8.718, 5.201], [9.188, 4.302, 8.375], [3.37, -0.089, 11.708], [3.411, 1.947, 6.86], [8.498, 6.365, 12.064], [0.634, 7.739, 5.356], [1.041, 3.597, 14.038], [2.069, 1.305, 7.518], [4.21, 1.3, 15.286], [1.008, 3.865, 12.447], [2.164, 7.519, 10.954], [0.189, 4.234, 11.11], [7.585, 5.877, 13.321], [2.666, 6.396, 6.153], [0.243, 10.16, 8.742], [9.197, 8.824, 10.155], [3.113, 3.443, 10.115], [9.955, 6.866, 15.027], [9.349, 5.873, 6.172], [5.918, 9.741, 9.912], [2.784, 1.372, 14.41], [1.175, 7.854, 9.756], [8.902, 1.745, 8.241], [5.335, 2.358, 10.577], [9.834, 4.478, 6.886], [5.619, 5.078, 10.227], [6.652, 4.609, 13.736], [10.1, 2.882, 10.399], [1.863, 9.152, 7.041], [10.144, 7.732, 7.822], [6.03, 9.548, 5.331], [9.42, 3.087, 6.081], [0.948, 4.583, 7.035], [9.185, 1.55, 6.64], [3.348, 5.159, 8.218], [6.033, 6.663, 10.272], [7.209, 9.273, 7.666], [2.166, 7.961, 5.927], [6.42, 3.766, 12.378], [10.383, 8.619, 9.144], [5.297, 5.054, 14.441], [1.078, 0.036, 7.402], [4.611, 9.432, 7.51], [5.838, 8.989, 8.464], [5.655, 7.423, 8.853], [0.181, 5.265, 18.711], [5.492, 4.116, 20.74], [1.553, 3.952, 24.298], [0.363, 3.795, 20.728], [8.103, 4.074, 20.262], [3.992, 0.443, 24.348], [7.82, 0.361, 17.829], [7.89, 2.118, 18.736], [1.588, 2.206, 22.341], [9.424, 3.934, 17.001], [1.552, 0.452, 24.294], [6.805, 7.447, 24.299], [0.367, 0.069, 20.67], [5.43, 3.946, 22.825], [0.182, 3.949, 22.822], [8.098, 5.696, 23.922], [9.126, 1.054, 16.308], [6.552, 2.502, 20.225], [8.986, 6.801, 17.27], [4.408, 4.916, 18.68], [7.03, 0.923, 14.832], [3.995, 3.945, 24.349], [5.43, 0.445, 22.826], [9.243, 0.448, 24.35], [3.82, 9.004, 16.378], [1.59, 9.197, 22.34], [8.34, 7.555, 20.042], [9.246, 3.947, 24.348], [2.545, 2.972, 14.24], [7.647, 8.779, 15.477], [9.561, 2.2, 22.532], [6.254, 5.535, 18.65], [5.9, 1.03, 17.114], [8.096, 9.195, 23.924], [9.566, 9.2, 22.535], [4.313, 2.195, 22.535], [9.752, 8.978, 19.833], [3.131, 6.394, 19.482], [6.84, 5.698, 22.339], [9.564, 5.698, 22.529], [0.58, 7.514, 20.665], [1.732, 2.248, 20.18], [5.736, 7.376, 20.753], [0.05, 5.532, 16.64], [8.095, 2.197, 23.925], [4.315, 9.194, 22.532], [6.841, 9.192, 22.341], [6.804, 3.949, 24.295], [1.554, 7.446, 24.292], [6.161, 9.185, 19.939], [1.591, 5.694, 22.336], [3.124, 7.868, 17.78], [2.266, 7.486, 14.49], [4.315, 5.695, 22.532], [0.179, 0.451, 22.825], [5.763, 0.577, 20.63], [4.069, 8.953, 19.412], [5.127, 2.802, 18.661], [2.382, 9.494, 20.4], [9.533, 3.49, 18.888], [9.246, 7.445, 24.345], [8.118, 10.196, 19.761], [0.182, 7.446, 22.82], [5.433, 7.444, 22.825], [2.846, 5.694, 23.921], [2.845, 2.197, 23.923], [3.995, 7.444, 24.349], [1.464, 5.6, 20.182], [2.846, 9.194, 23.923], [6.838, 2.196, 22.342], [6.802, 0.446, 24.295], [7.187, 5.935, 20.288], [7.605, 3.555, 14.615], [4.248, 6.29, 17.149], [3.799, 3.765, 16.766], [1.452, 9.17, 18.62], [0.116, 9.092, 15.541], [0.696, 7.792, 13.748], [0.767, 0.328, 17.082], [1.335, 6.905, 12.223], [2.932, 1.257, 17.805], [9.19, 9.756, 12.001], [1.215, 4.908, 14.993], [9.15, 8.231, 16.211], [3.414, 5.561, 15.322], [2.738, 0.728, 12.939], [1.67, 0.762, 15.324], [8.499, 1.915, 14.665], [0.65, 9.419, 13.104], [6.496, 9.309, 17.935], [2.983, 0.781, 20.523], [4.336, 2.052, 17.134], [9.416, 9.38, 17.763], [5.597, 9.827, 15.682], [1.661, 6.679, 17.002], [0.406, 1.986, 18.663], [8.915, 1.224, 13.102], [2.728, 3.888, 19.671]]}, "notes_on_the_results": {"known_limit": "Where our DFT code holds a lanthanide's 4f shell in the core, it uses pslibrary's PAW files with an added f projector. That projector was set by agreement with VASP, so a repeat in VASP isn't wholly independent. "}, "run_times": ["melt and quench of 2 cells with the learned potential PET-MAD, 64 runs (170 atoms): 2,266 to 6,085 s each on 4 vCPUs (AMD EPYC, Intel Xeon).", "r²SCAN relaxation in our DFT code, 127 runs (170 atoms): 151 to 2,371 s each on 16 vCPUs (AMD EPYC, Intel Xeon).", "HSE06 single point in our DFT code, 4 runs (170 atoms): 523 to 592 s each on 16 vCPUs (AMD EPYC)."]}